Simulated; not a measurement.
{"formula": "GdNi2P2", "space_group": "I4/mmm", "property": "optical response and colour of a metal", "method": {"name": "r²SCAN", "program": "dft", "known_error": "In our tests on 21 metals, its reflectance near 633 nm missed the measured one by 4 percentage points in the median, but by 19 to 28 in copper, TiN and AuAl₂, and in an earlier test by 38 in VN."}, "notes": ["The spectrum is that of independent particles, without local fields or spin–orbit coupling. The free electrons' damping isn't calculated, but taken as 0.1 eV. The transitions between bands are smeared by 0.1 eV, and their lifetimes, which would smooth peaks and dips, are left out.", "A reflectance is a flat surface's at normal incidence, and the colour is that of its mirror reflection in daylight. They and ε are means over polarisations. The film is free-standing and has that mean ε, and the sunlight is AM1.5G. The sphere is far smaller than the wavelength, and a value for a range is a mean over photon energy.", "These are the figures of the magnetic order that is given, and can change much with that order. The plasma energy and colour can be far off if the moments are false. r²SCAN misplaces the f levels of Gd, so the transitions from or to them are unreliable.", "The lowest plasmon is taken as the first energy at which ε₁ rises through zero with an ε₂ under 2, or under 5 if that zero is sharp. The strongest peak of energy loss can lie far higher. Over 8 eV ε₁ often grazes zero, so the plasmon can be many eV wide, and another zero could have counted. Its energy hasn't been tested against measurement.", "The remaining notes are on the crystal's structure and ground state.", "r²SCAN can choose the wrong magnetic order in a metal."], "structure": {"cell": {"a": 3.885, "c": 9.359}, "sites": [["Gd", "2a", 0, 0, 0], ["Ni", "4d", 0, 0.5, 0.25], ["P", "4e", 0, 0, 0.3748]], "relaxed_in": "r²SCAN", "starting_structure": "a calculated one from the Materials Project"}, "values": {"unscreened_plasma_energy_of_free_electrons_eV": 4.02, "least_unscreened_plasma_energy_over_polarisations_eV": 3.8, "polarisation_of_plasmon_and_onset": "along c", "lowest_plasmon_eV": 18.42, "interband_onset_eV": null, "reflectance_percent": {"450 nm": 43, "550 nm": 47, "633 nm": 48, "650 nm": 48}, "permittivity_at_633_nm": {"ε1": 3.0, "ε2": 16}, "interband_ε2": {"0.5 eV": 18, "0.75 eV": 29, "1 eV": 36, "1.25 eV": 26, "1.5 eV": 18, "2 eV": 15, "3 eV": 11, "5 eV": 7.9}, "colour_CIELAB": {"L*": 74, "a*": -1, "b*": 5, "C*": 5}, "sunlight_absorbed_by_an_opaque_piece_percent": 48, "daylight_through_a_10_nm_film_percent": 30, "width_of_hyperbolic_range_eV": 0.0, "absorption_of_a_small_sphere_in_water_um2_per_um3": {"400 to 700 nm": 17, "700 to 1350 nm": 6.1}, "mean_interband_ε2_from_800_to_2500_nm": 27}, "ground_state": {"method": "r²SCAN", "program": "dft", "energy_above_hull_meV_per_atom": 0, "magnetic_order": "antiferromagnetic"}, "notes_on_the_results": {"notes": ["The free electrons' plasma energy is 4.02 eV (3.9 across c and 4.3 along c). The plasmon is given for light polarised along c, where the crystal conducts best. That polarisation's ε₁ first rises through zero at 0.58 eV, but with an ε₂ of 37 that is too damped to count as a plasmon. The lowest zero that is sharp, or has little loss, is the plasmon at 18.42 eV.", "Up to 8 eV, the mean ε₂ of the transitions between bands has local peaks of 36 at 1.0 eV and 11 at 6.8 eV. For light polarised along c, the ε₂ of the transitions between bands is already over 1 at 0.3 eV, the lowest energy that is looked at, so no onset is given. A clear window, in which it stays under 1 just above the plasmon, is looked for only where the plasmon lies under 5 eV.", "At 633 nm, by axis, ε is 5.8 + 16i across c and −2.7 + 15i along c. Depending on the polarisation, the reflectance runs from 44 to 53%, a contrast of 9 points.", "The absorption of a small sphere of it in water has no strong, clear peak between 0.5 and 5 eV, but rises to 42 μm² per μm³ by 5 eV. The sphere's plasmon needs ε₁ near −3.5 and a small ε₂.", "From 1.25 eV to 2.64 eV, ε₁ is negative for one polarisation and positive for another, and that is the widest of several such stretches. But to count as hyperbolic it has to be larger in size than ε₂ in both, and no such range is 0.05 eV wide. Within that stretch it comes nearest at 1.68 eV, where ε is 6.7 + 16i across c and −9.1 + 15i along c."]}, "run_times": {"this_property": ["r²SCAN single point with independent-particle optics (10 atoms, 800 k-points, 88 empty bands, spin-polarised): 39 min on 16 vCPUs (AMD EPYC)."]}}